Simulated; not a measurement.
{"formula": "BaGdCo2O5", "space_group": "P4/mmm", "property": "magnetic moments under pressure", "method": {"name": "r²SCAN+U (U = 2.3 eV on Co), from cells of slightly less and more volume with the shape and atoms relaxed, at 0 K", "program": "dft", "known_error": "In our tests of r²SCAN on three strongly magnetic metals, the net moment's fall with pressure was within 12% of the measured one in two of them, but three times too small in YFe₂, and in 29 crystals whose d ln m/d ln V was 1 or more, another meta-GGA found no magnetic order in half, and typically differed by a factor of two in the rest."}, "notes": ["The remaining notes are on the crystal's structure and ground state.", "r²SCAN+U can choose the wrong magnetic order, or give one to a crystal that really has none."], "caution": "The crystal's structure or ground state is in some doubt; see the notes after the results.", "structure": {"cell": {"a": 3.896, "c": 7.576}, "sites": [["Ba", "1a", 0, 0, 0], ["Gd", "1b", 0, 0, 0.5], ["Co", "2h", 0.5, 0.5, 0.2599], ["O", "1c", 0.5, 0.5, 0], ["O", "4i", 0, 0.5, 0.3097]], "relaxed_in": "r²SCAN+U (U = 2.3 eV on Co)", "starting_structure": "a calculated one from the Materials Project"}, "values": {"log_moment_slope_with_log_volume": 0.2, "hydrostatic_bulk_modulus_GPa": 135}, "ground_state": {"method": "r²SCAN+U", "program": "dft", "energy_above_hull_meV_per_atom": 27, "magnetic_order": "ferrimagnetic", "kind_of_order_is_decided_in_this_method": false}, "notes_on_the_results": {"notes": ["With 2% less and more volume (steps of 0.02 in ln V), and the shape and atoms relaxed, in the same magnetic order, the pressure changes by +2.82 and −2.60 GPa, which is a bulk modulus of 135 GPa. Each 1% of volume changes a by 0.24% and c by 0.51%.", "The integral of the spin density's size, which is 1.37 μB per atom, changes by −0.39% when squeezed and by +0.39% when stretched, so d ln m/d ln V is 0.20. The net moment changes by 0.000 and −0.001 μB per formula unit.", "The remaining notes are on the crystal's structure and ground state.", "The magnetic order is undecided, since the lowest states are too close to rank with confidence.", "The magnetic order is in doubt, since the runs that ranked the orders may have filled the orbitals differently.", "The crystal comes out as a metal with its U, which suits insulators: a U favours moments, and an order of charges or orbitals that would open a gap can be missed."]}, "run_times": {"this_property": ["r²SCAN+U relaxation in a fixed cell, 6 runs (9 atoms, 784 k-points, spin-polarised): from 34 s (1 step) to 63 s (4 steps) on 16 vCPUs (AMD EPYC), summing to 4.8 min."]}}